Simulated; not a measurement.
{"formula": "VMoAl", "space_group": "P3m1", "property": "relaxed structure and formation energy", "method": {"name": "r²SCAN", "program": "dft", "known_error": "On alloys and other crystals with few anions or none in our tests, it missed measured formation enthalpies by 0.05 eV per atom and volumes by 1.5% on average. Its competing phases and elements may have used any of our builds. Put on one zero, their energies agreed within 0.13 meV per atom in nine of ten, but about one magnetic run in fifty ended in another state."}, "notes": ["A learned potential took the relaxation's first steps, and DFT finished it. No distortion of lower symmetry was looked for, except any that an order of spins or orbitals brings, so the crystal may be unstable against one.", "In our tests the cohesive energies of 22 transition metals missed by 0.4 eV per atom on average, and a compound carries its elements' errors in proportion.", "The states at the Fermi level are averaged over about 0.1 eV.", "The formation energy is relative to bcc V, bcc Mo and fcc Al.", "Our list of phases has no other structure of this formula, so none was compared."], "structure": {"cell": {"a": 4.342, "c": 2.681}, "sites": [["V", "1a", 0, 0, 0], ["Mo", "1b", "1/3", "2/3", 0.2485], ["Al", "1c", "2/3", "1/3", 0.6342]], "relaxed_in": "r²SCAN", "before_relaxation": {"source": "a calculated one from the Alexandria database", "space_group": "P3m1", "cell": {"a": 4.363, "c": 2.691}, "sites": [["V", "1a", 0, 0, 0], ["Mo", "1b", "1/3", "2/3", 0.2516], ["Al", "1c", "2/3", "1/3", 0.6362]]}}, "values": {"formation_energy_eV_per_atom": -0.255, "energy_above_hull_meV_per_atom": 45, "cohesive_energy_eV_per_atom": 4.89, "band_gap_eV": 0.0, "states_at_fermi_level_per_eV_per_atom": 0.37, "unenhanced_sommerfeld_coefficient_mJ_per_K2_per_mol_of_atoms": 0.86, "density_g_per_cm3": 6.59, "volume_Å3_per_atom": 14.59, "magnetic_order": "none", "dimensions_of_bonding": 3, "is_polar": true, "nearest_neighbours_Å": {"V–Mo": 2.59, "Al–Al": 2.68}, "neighbours": {"V": "6 Mo (3 at 2.59 and 3 at 3.22 Å), 2 V at 2.68 Å and 6 Al (3 at 2.69 and 3 at 3.03 Å)", "Mo": "6 V (3 at 2.59 and 3 at 3.22 Å), 2 Mo at 2.68 Å and 6 Al (3 at 2.71 and 3 at 3.00 Å)", "Al": "2 Al at 2.68 Å, 6 V (3 at 2.69 and 3 at 3.03 Å) and 6 Mo (3 at 2.71 and 3 at 3.00 Å)"}, "lowest_mixture_of_other_formulas": [{"formula": "VMo5Al2", "space_group": "P-4m2", "share_of_atoms": 0.533, "formation_energy_eV_per_atom": -0.274, "structure_is_from": "OQMD"}, {"formula": "VAl", "space_group": "P2_1/m", "share_of_atoms": 0.333, "formation_energy_eV_per_atom": -0.351, "structure_is_from": "OQMD"}, {"formula": "V3Al", "space_group": "Fm-3m", "share_of_atoms": 0.133, "formation_energy_eV_per_atom": -0.278, "structure_is_from": "our own calculations"}], "energy_above_that_mixture_meV_per_atom": 45}, "notes_on_the_results": {"notes": ["The hull is built from a list of measured and predicted phases of these elements, in the same method. Most of those were relaxed by a learned potential and then loosely by DFT, which in a few left the potential's cell as it was. Where a further search of such a phase's structure and magnetic order ended lower and lowers the hull, that result counts.", "No lower state came from starting with parallel or opposed spins."]}, "run_times": {"relaxation_and_ground_state": ["The learned potential PET-OMat, first guess at the structure, which DFT may not use (3 atoms): 7 s on 4 vCPUs (AMD EPYC).", "r²SCAN single point, 10 runs: from 4 s (3 atoms, 243 k-points, spin-polarised) to 33 s (6 atoms, 512 k-points, spin-polarised, light settings) on 4 vCPUs, summing to 1.7 min.", "r²SCAN relaxation (3 atoms, 1,050 k-points, 5 steps): 7 s on 4 vCPUs (AMD EPYC).", "r²SCAN relaxation (3 atoms, 4,500 k-points, 5 steps): 17 s on 16 vCPUs (Intel Xeon).", "r²SCAN single point with band energies (3 atoms, 1,125 k-points, bands at 480 k-points): 6 s on 4 vCPUs (AMD EPYC).", "Together these used 13 vCPU-minutes."]}}